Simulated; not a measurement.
{"formula": "Sr2Pt3InSi4", "space_group": "P-4m2", "property": "plasma frequency and Fermi velocity", "method": {"name": "r²SCAN", "program": "The DFT code and BoltzTraP2 26.3.1", "known_error": "In our tests on 28 metals, its plasma frequencies missed the measured ones by 13% in the median and were mostly too high, most of all in the magnets Fe and FeSn, at 1.7 and 2.6 times the measured."}, "notes": ["BoltzTraP2 interpolated the bands from 276 irreducible k-points. The sums over the Fermi surface are at 300 K, without spin–orbit coupling. The plasma frequency is Drude's, unscreened. All electrons are taken to have one mean free path λ, which isn't calculated. Correlations that make electrons heavier are left out."], "values": {"plasma_frequency_eV": 4.93, "rms_fermi_velocity_1e5_m_per_s": 7.21, "resistivity_times_mean_free_path_1e-16_ohm_m2": 15.0, "lowest_plasma_frequency_eV": 3.72, "highest_plasma_frequency_eV": 5.43, "resistivity_times_mean_free_path_along_best_axis_1e-16_ohm_m2": 12.7, "resistivity_times_mean_free_path_along_worst_axis_1e-16_ohm_m2": 23.4}, "structure": {"cell": {"a": 4.303, "c": 10.362}, "sites": [["Sr", "2g", 0, 0.5, 0.259], ["Pt", "1a", 0, 0, 0], ["Pt", "2g", 0, 0.5, 0.6144], ["In", "1b", 0.5, 0.5, 0], ["Si", "1c", 0.5, 0.5, 0.5], ["Si", "1d", 0, 0, 0.5], ["Si", "2g", 0, 0.5, 0.8493]], "relaxed_in": "r²SCAN", "starting_structure": "a calculated one from the Alexandria database"}, "ground_state": {"method": "r²SCAN", "program": "dft", "energy_above_hull_meV_per_atom": 36, "magnetic_order": "none"}, "notes_on_the_results": {"notes": ["The plasma frequency is 5.43 eV in the ab plane and 3.72 along c, with a root mean square of 4.93. On their own k-mesh, these sums have 0.34 states per eV and atom at the Fermi level.", "The resistivity times λ is 12.7 × 10⁻¹⁶ Ω m² in the ab plane and 23.4 along c, with a harmonic mean of 15.0."]}, "run_times": {"this_property": ["r²SCAN single point with band energies (10 atoms, 256 k-points, bands at 50 k-points): 27 s on 4 vCPUs (AMD EPYC).", "r²SCAN single point with band energies, 4 runs (10 atoms, 256 k-points): from 12 s (bands at 126 k-points) to 23 s (bands at 320 k-points) on 16 vCPUs (AMD EPYC), summing to 69 s.", "BoltzTraP2, band interpolation and Boltzmann transport, 3 runs (10 atoms): from 6 s (5 bands, 50 irreducible k-points) to 8 s (6 bands, 276 irreducible k-points) on 4 vCPUs (AMD EPYC), summing to 21 s.", "Together these used 22 vCPU-minutes."]}}